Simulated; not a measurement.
{"series": "Exchange of hydroxide, oxide or water for Cl⁻, and a proton, to give Sb(V) with n × chloride, at a net charge of −1", "what_changes": "the number of ligands, n", "about": "These values are gathered from the members' own records, and the series may have further members that aren't given here. A pair of members is compared in the methods that have both. The methods disagree on it if two put it in opposite orders, each by more than any stated margin, and it's otherwise too close to tell if one is within that margin. Signs are counted likewise. A percentage is null where the mean size is within the margin. Agreement between methods doesn't show that they're right.", "quantities": [{"quantity": "log₁₀ K of exchange, with 12 outer waters", "methods_and_checks": ["Single points in def2-TZVPD and SMD water, with any CCSD(T) in a local approximation (DLPNO) and near its basis limit, on B3LYP-D4's structures and vibrations of the lowest forms that a learned potential proposed, at 25 °C. Any CCSD(T) has ωB97M-V's outer waters. All methods share their arrangements, which scatter by about 6 kJ/mol a solute, so small differences between members may be chance. We found too few measured constants of this sort to check it. As a rough guide, this is the check of our binding constants. Against 553 binding constants that were measured, or follow from measured constants, ωB97M-V's values with 12 outer waters were 2.5 powers of ten off on average (50% of their mean size), with a mean error of +1.8."], "members": [{"member": "n = 1", "note": "[Sb(OH)₆]⁻ + Cl⁻ + H⁺ ⇌ [SbCl(OH)₅]⁻ + H₂O.", "ωB97M-V": -0.1, "PBE0-D3(BJ)": -0.6, "r²SCAN-D4": -1.6, "CCSD(T)": 1.1}, {"member": "n = 2", "note": "[SbCl(OH)₅]⁻ + Cl⁻ + H⁺ ⇌ [SbCl₂(OH)₄]⁻ + H₂O.", "ωB97M-V": -0.3, "PBE0-D3(BJ)": -0.4, "r²SCAN-D4": -1.7, "CCSD(T)": 1.0}], "agreement": {"margin": 0.5, "all methods": {"on_each_member's_sign": {"agree": 0, "disagree": 2}, "on_each_pair's_order": {"agree": 0, "disagree": 0, "too_close_to_tell": 1}}, "PBE0-D3(BJ) against ωB97M-V": {"on_each_member's_sign": {"agree": 0, "disagree": 0, "too_close_to_tell": 2}, "on_each_pair's_order": {"agree": 0, "disagree": 0, "too_close_to_tell": 1}, "mean_difference": -0.3, "mean_absolute_difference_as_percent_of_the_mean_size": null, "mean_absolute_difference_in_changes_between_members_as_percent_of_their_mean_size": null}, "r²SCAN-D4 against ωB97M-V": {"on_each_member's_sign": {"agree": 0, "disagree": 0, "too_close_to_tell": 2}, "on_each_pair's_order": {"agree": 0, "disagree": 0, "too_close_to_tell": 1}, "mean_difference": -1.45, "mean_absolute_difference_as_percent_of_the_mean_size": null, "mean_absolute_difference_in_changes_between_members_as_percent_of_their_mean_size": null}, "CCSD(T) against ωB97M-V": {"on_each_member's_sign": {"agree": 0, "disagree": 0, "too_close_to_tell": 2}, "on_each_pair's_order": {"agree": 0, "disagree": 0, "too_close_to_tell": 1}, "mean_difference": 1.25, "mean_absolute_difference_as_percent_of_the_mean_size": null, "mean_absolute_difference_in_changes_between_members_as_percent_of_their_mean_size": null}}}, {"quantity": "log₁₀ K of exchange, with no outer waters", "methods_and_checks": ["Single points in def2-TZVPD and SMD water, with any CCSD(T) in a local approximation (DLPNO) and near its basis limit, on B3LYP-D4's structures and vibrations of the lowest forms that a learned potential proposed, at 25 °C. Each species' form was chosen by ωB97M-V, allowing for outer waters, and so needn't be its lowest without them, or in another method. We found too few measured constants of this sort to check it. As a rough guide, this is the check of our binding constants. Against 553 binding constants that were measured, or follow from measured constants, ωB97M-V's values with no outer waters were 9.3 powers of ten off on average (185% of their mean size), with a mean error of +9.3."], "members": [{"member": "n = 1", "note": "[Sb(OH)₆]⁻ + Cl⁻ + H⁺ ⇌ [SbCl(OH)₅]⁻ + H₂O.", "ωB97M-V": 7.3, "PBE0-D3(BJ)": 11.1, "r²SCAN-D4": 9.7, "LC-ωPBE-D3(BJ)": 10.3, "CCSD(T)": 10.1}, {"member": "n = 2", "note": "[SbCl(OH)₅]⁻ + Cl⁻ + H⁺ ⇌ [SbCl₂(OH)₄]⁻ + H₂O.", "ωB97M-V": 4.8, "PBE0-D3(BJ)": 8.6, "r²SCAN-D4": 7.1, "LC-ωPBE-D3(BJ)": 7.8, "CCSD(T)": 7.7}], "agreement": {"margin": 0.5, "all methods": {"on_each_member's_sign": {"agree": 2, "disagree": 0}, "on_each_pair's_order": {"agree": 1, "disagree": 0}}, "PBE0-D3(BJ) against ωB97M-V": {"on_each_member's_sign": {"agree": 2, "disagree": 0}, "on_each_pair's_order": {"agree": 1, "disagree": 0}, "mean_difference": 3.8, "mean_absolute_difference_as_percent_of_the_mean_size": 62.8, "mean_absolute_difference_in_changes_between_members_as_percent_of_their_mean_size": 0.0}, "r²SCAN-D4 against ωB97M-V": {"on_each_member's_sign": {"agree": 2, "disagree": 0}, "on_each_pair's_order": {"agree": 1, "disagree": 0}, "mean_difference": 2.35, "mean_absolute_difference_as_percent_of_the_mean_size": 38.8, "mean_absolute_difference_in_changes_between_members_as_percent_of_their_mean_size": 4.0}, "LC-ωPBE-D3(BJ) against ωB97M-V": {"on_each_member's_sign": {"agree": 2, "disagree": 0}, "on_each_pair's_order": {"agree": 1, "disagree": 0}, "mean_difference": 3.0, "mean_absolute_difference_as_percent_of_the_mean_size": 49.6, "mean_absolute_difference_in_changes_between_members_as_percent_of_their_mean_size": 0.0}, "CCSD(T) against ωB97M-V": {"on_each_member's_sign": {"agree": 2, "disagree": 0}, "on_each_pair's_order": {"agree": 1, "disagree": 0}, "mean_difference": 2.85, "mean_absolute_difference_as_percent_of_the_mean_size": 47.1, "mean_absolute_difference_in_changes_between_members_as_percent_of_their_mean_size": 4.0}}}, {"quantity": "the product's shortest bond from the centre to that ligand, in Å", "methods_and_checks": ["B3LYP-D4 in C-PCM water, with no outer waters. Each species' form was chosen by ωB97M-V, allowing for outer waters, and so needn't be its lowest without them, or in another method."], "members": [{"member": "n = 1", "note": "In [SbCl(OH)₅]⁻.", "B3LYP-D4": 2.509}, {"member": "n = 2", "note": "In [SbCl₂(OH)₄]⁻.", "B3LYP-D4": 2.461}]}]}